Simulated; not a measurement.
{"material": "amorphous SiO₂/largely crystalline HfO₂ with an oxide layer of 50% Yb and 50% Zr, at 3.6×10¹⁴ cations/cm²", "family": "thinner and thicker dipole layers between amorphous silica and largely crystalline hafnia", "design": {"dopant": "Zr", "codopant": "Yb", "share": 50, "cations": 4}, "added_cations_1e14_per_cm2": {"Yb": 1.81, "Zr": 1.81}, "method": "Learned potentials made this structure. NEP89 quenched the two films, and PET-MAD relaxed them, and then, with every mass set to 25 u, melted the middle of the stack at 5000 K, held it at 3200 K for 4.5 ps, cooled it to 1400 K in 9 ps and then to 100 K, and relaxed it. r²SCAN in VASP at 420 eV (PAW, Γ point, dipole correction) then relaxed it for up to 12 steps, towards 0.12 eV/Å. Atoms tagged 0 stayed where the potentials put them, and those tagged 2 moved as one body. A threshold shift is the vacuum step of a blank, which is the same stack with a layer of HfO₂, less this stack's. The learned potential is poor for open 4f shells, so it melted Lu in place of Yb, and only the DFT relaxation tells the two apart. There Yb is trivalent, with its 4f electrons held in the core, so their levels are left out of the gap. Our DFT code has no PAW file of Eu, Gd or Yb with 4f in the core, so VASP calculated these cells. The undoped ones are our DFT code's. The blank's layer has as many cations as this one. What HSE06 adds to the blank is taken from a blank with eight. No cell was tested for whether bonds still join the silica to the hafnia.", "check_against_measurements": "At this dose the method failed its check. With La, Al and Y, mean shifts from the blank were 0.165 V off, where predicting no shift gives 0.166, though the three came out in the measured order. From the stack with no layer, which wasn't the check's zero, they were 0.05 V off. The measured values were interpolated or scaled from other doses, and the other elements and quantities are unchecked at this one. No measured shift was compared for Yb. No measured shift was compared for Zr.", "limits": "There is no silicon channel, gate metal or fixed charge, and the layer was put at the interface by hand. The potentials have no explicit long-range electrostatics. PET-MAD's energies favour large dipoles more than r²SCAN's do, so it probably exaggerates differences between layers. The slab's free faces can set its gap. The melt's height is fixed by an assumed volume for each oxide, which the added thickness mostly repeats.", "note": "This is one small glass. Its step scatters from glass to glass by 0.6 to 1.2 V, depending on the layer, so only the mean of many is a prediction. A state's shares are of its weight inside VASP's PAW spheres, and another division would give other shares.", "zero_of_the_shifts": "The blank only adds HfO₂ to HfO₂, which should shift nothing, yet its vacuum step lies 0.21 ± 0.05 V from that of the stack with no layer, for an unknown cause. So the zero of these shifts is unsure by about that much, and those from the blank were mostly more negative than the measured ones. This layer's mean shift is negative from the blank and positive from the stack with no layer, so the calculation doesn't show which way it moves a threshold.", "threshold_shift_of_all_cells_V": {"mean": -0.121, "standard_error": 0.069, "cells": 128, "mean_from_the_stack_with_no_layer": 0.092}, "r2SCAN": {"vacuum_step_hafnia_less_silica_eV": -1.136, "slab_gap_eV": 4.397, "highest_filled_state_shares": {"O": 0.95, "Si": 0.0, "Hf": 0.05, "Zr": 0.0, "Yb": 0.0}, "lowest_empty_state_shares": {"O": 0.16, "Si": 0.0, "Hf": 0.76, "Zr": 0.05, "Yb": 0.02}, "threshold_shift_V": -0.245, "largest_force_left_eV_per_angstrom": 0.167, "dopants": {"Yb": {"effective_coordination_number": 5.71, "oxygen_bond_angstrom": 2.245, "share_of_its_oxygens_on_Si": 0.5, "share_of_its_oxygens_on_Hf": 0.8}, "Zr": {"effective_coordination_number": 5.15, "oxygen_bond_angstrom": 2.073, "share_of_its_oxygens_on_Si": 0.4, "share_of_its_oxygens_on_Hf": 0.8}}, "Si_O_Si_bridges": 44, "oxygens_on_one_Si": 9, "O_O_bonds": 0}, "structure_from_the_learned_potentials": {"cell_angstrom": [10.5, 10.5, 28.0], "elements": "O O Si O O O O O O O Si O O O Si Si O O Si Si O O Si Si O O Si O Si Si O Si Si Si Si Si O Si Si O Si O Si O O O O O Si O O O O O O Si O O O O O O O Si O O Si O O O O O Hf O O Hf O O O O O Hf Hf Hf O Hf O O O O Hf O O O Hf O O Hf Hf O O O O O O O Hf O O O Hf Hf Hf O O O O O O O O Hf O O O Hf Hf Hf O Hf O Hf O O Hf O O O O Hf Hf Hf O O O O Zr O Yb O Zr O O O Yb", "tags": "01011101001011010000100101111100011100000000010100001111011111011111100021121221221111222221221111221121121221112112212122112112122221121122122111111111111", "positions_angstrom": [[8.918, 8.432, 8.483], [3.021, 0.016, 12.426], [9.775, 1.052, 7.25], [7.758, 9.91, 10.281], [10.08, 8.477, 10.777], [5.461, 0.327, 11.16], [4.837, 8.443, 8.081], [0.621, 10.423, 13.893], [6.283, 1.078, 8.697], [0.777, 1.049, 6.662], [8.004, 6.032, 11.881], [5.702, 6.305, 5.653], [0.664, 0.593, 11.315], [5.011, 6.773, 10.077], [7.134, 6.383, 6.525], [1.511, 0.555, 12.682], [3.78, 4.45, 5.398], [2.109, 9.531, 5.537], [1.842, 8.138, 6.379], [5.511, 2.351, 8.051], [8.733, 1.112, 15.238], [2.535, 3.349, 7.352], [4.111, 5.93, 6.049], [8.428, 3.395, 10.526], [6.579, 3.515, 7.829], [3.809, 5.839, 12.017], [0.28, 1.624, 10.115], [6.283, 6.568, 12.501], [7.381, 0.176, 15.103], [8.607, 8.518, 10.063], [4.159, 5.885, 7.673], [8.142, 3.76, 7.551], [2.794, 3.078, 8.921], [2.382, 3.512, 13.73], [2.458, 5.317, 11.269], [0.137, 7.192, 11.613], [8.94, 2.442, 6.95], [2.239, 0.499, 6.235], [9.228, 8.556, 6.893], [8.087, 7.658, 6.123], [5.133, 6.892, 8.516], [8.111, 5.044, 6.526], [3.501, 2.99, 6.087], [4.367, 2.756, 9.12], [4.866, 2.257, 6.577], [9.94, 2.814, 10.836], [2.849, 6.98, 5.73], [7.645, 4.498, 11.405], [3.508, 9.333, 8.411], [3.264, 0.193, 7.517], [6.653, 6.576, 8.067], [2.259, 8.384, 7.948], [7.785, 7.303, 10.757], [1.577, 6.667, 11.041], [1.838, 4.447, 12.511], [4.149, 9.899, 11.405], [0.204, 7.961, 6.435], [2.594, 4.42, 9.918], [7.494, 2.055, 10.682], [8.31, 6.078, 13.523], [4.545, 8.462, 12.064], [1.619, 2.052, 13.382], [8.663, 4.085, 9.062], [6.765, 0.69, 10.219], [3.43, 9.694, 9.97], [9.681, 5.898, 11.514], [4.953, 6.918, 11.674], [1.724, 2.035, 9.497], [0.143, 7.597, 13.186], [9.102, 10.183, 6.64], [2.8, 1.732, 5.305], [9.939, 0.973, 8.869], [10.392, 8.021, 22.269], [6.761, 2.383, 16.93], [9.113, 7.218, 15.566], [6.892, 2.774, 22.271], [1.299, 7.806, 18.679], [1.645, 4.067, 22.643], [3.392, 1.298, 20.881], [3.763, 1.43, 16.33], [10.391, 9.273, 20.685], [3.392, 2.772, 22.269], [3.476, 1.036, 18.232], [10.448, 9.191, 18.571], [9.469, 3.608, 14.197], [8.616, 6.4, 17.419], [8.642, 1.628, 22.695], [3.392, 6.549, 20.883], [6.893, 6.548, 20.883], [8.641, 9.317, 22.643], [8.643, 5.436, 21.17], [8.708, 8.06, 18.59], [10.393, 6.551, 20.879], [1.641, 1.626, 22.693], [3.174, 8.403, 18.818], [7.049, 5.096, 17.194], [7.159, 10.256, 16.725], [10.4, 3.959, 18.448], [3.392, 8.022, 22.27], [5.142, 1.626, 22.695], [4.897, 7.071, 15.275], [4.767, 2.59, 18.803], [10.392, 1.3, 20.883], [1.848, 10.363, 19.02], [5.094, 10.402, 19.009], [5.143, 6.876, 22.695], [5.347, 6.276, 17.236], [6.891, 9.272, 20.687], [10.391, 4.023, 20.689], [6.132, 1.027, 14.587], [6.808, 9.099, 18.437], [10.494, 2.268, 14.932], [6.894, 8.021, 22.27], [1.577, 5.044, 19.04], [10.292, 2.386, 16.95], [5.138, 4.067, 22.644], [8.639, 4.068, 22.645], [3.285, 6.696, 17.402], [6.892, 1.299, 20.883], [10.095, 5.13, 16.813], [8.645, 6.876, 22.695], [5.142, 0.186, 21.17], [1.285, 7.658, 15.355], [6.894, 7.595, 16.852], [3.392, 4.022, 20.685], [3.332, 4.147, 18.51], [6.581, 3.602, 18.562], [1.641, 0.186, 21.168], [5.157, 5.183, 19.07], [5.142, 5.436, 21.171], [5.142, 9.316, 22.643], [8.641, 0.187, 21.17], [6.892, 4.021, 20.687], [7.914, 9.339, 14.324], [3.136, 7.862, 15.832], [1.64, 9.317, 22.641], [1.462, 3.896, 15.01], [8.914, 5.312, 19.094], [3.392, 9.271, 20.686], [10.392, 2.772, 22.271], [10.209, 8.826, 14.869], [1.641, 5.437, 21.171], [1.641, 6.876, 22.695], [2.142, 2.583, 18.349], [4.514, 4.298, 16.733], [8.517, 2.839, 18.771], [8.545, 1.361, 17.403], [8.612, 0.043, 18.986], [10.233, 5.555, 14.517], [5.214, 7.806, 18.692], [5.063, 2.551, 15.542], [10.227, 9.781, 16.675], [3.334, 9.38, 17.056], [3.939, 3.285, 13.99], [7.019, 7.396, 14.52]]}, "structure_after_r2SCAN": {"cell_angstrom": [10.5, 10.5, 28.0], "elements": "O O Si O O O O O O O Si O O O Si Si O O Si Si O O Si Si O O Si O Si Si O Si Si Si Si Si O Si Si O Si O Si O O O O O Si O O O O O O Si O O O O O O O Si O O Si O O O O O Hf O O Hf O O O O O Hf Hf Hf O Hf O O O O Hf O O O Hf O O Hf Hf O O O O O O O Hf O O O Hf Hf Hf O O O O O O O O Hf O O O Hf Hf Hf O Hf O Hf O O Hf O O O O Hf Hf Hf O O O O Zr O Yb O Zr O O O Yb", "tags": "01011101001011010000100101111100011100000000010100001111011111011111100021121221221111222221221111221121121221112112212122112112122221121122122111111111111", "positions_angstrom": [[8.918, 8.432, 8.483], [3.084, -0.049, 12.412], [9.775, 1.052, 7.25], [7.79, 9.925, 10.273], [10.127, 8.5, 10.722], [5.493, 0.32, 11.154], [4.837, 8.443, 8.081], [0.705, 10.463, 13.847], [6.283, 1.078, 8.697], [0.777, 1.049, 6.662], [8.085, 6.015, 11.811], [5.702, 6.305, 5.653], [0.72, 0.542, 11.26], [5.041, 6.74, 10.073], [7.134, 6.383, 6.525], [1.59, 0.535, 12.611], [3.78, 4.45, 5.398], [2.109, 9.531, 5.537], [1.842, 8.138, 6.379], [5.511, 2.351, 8.051], [8.866, 1.074, 15.08], [2.535, 3.349, 7.352], [4.111, 5.93, 6.049], [8.467, 3.374, 10.518], [6.579, 3.515, 7.829], [3.856, 5.828, 12.013], [0.307, 1.599, 10.098], [6.365, 6.502, 12.47], [7.547, 0.101, 14.943], [8.636, 8.542, 10.056], [4.159, 5.885, 7.673], [8.142, 3.76, 7.551], [2.794, 3.078, 8.921], [2.49, 3.487, 13.651], [2.498, 5.336, 11.254], [0.198, 7.19, 11.504], [8.94, 2.442, 6.95], [2.239, 0.499, 6.235], [9.228, 8.556, 6.893], [8.087, 7.658, 6.123], [5.133, 6.892, 8.516], [8.111, 5.044, 6.526], [3.501, 2.99, 6.087], [4.367, 2.756, 9.12], [4.866, 2.257, 6.577], [9.979, 2.793, 10.822], [2.849, 6.98, 5.73], [7.69, 4.48, 11.39], [3.508, 9.333, 8.411], [3.264, 0.193, 7.517], [6.653, 6.576, 8.067], [2.259, 8.384, 7.948], [7.817, 7.332, 10.76], [1.656, 6.694, 10.964], [1.859, 4.529, 12.54], [4.212, 9.858, 11.392], [0.204, 7.961, 6.435], [2.602, 4.402, 9.93], [7.523, 2.048, 10.676], [8.466, 6.038, 13.424], [4.642, 8.431, 12.047], [1.726, 2.062, 13.206], [8.663, 4.085, 9.062], [6.786, 0.693, 10.212], [3.461, 9.667, 9.972], [9.741, 5.903, 11.337], [5.027, 6.878, 11.67], [1.74, 2.019, 9.474], [0.222, 7.565, 13.077], [9.102, 10.183, 6.64], [2.8, 1.732, 5.305], [9.939, 0.973, 8.869], [10.58, 7.895, 22.055], [6.925, 2.296, 16.734], [9.303, 7.17, 15.456], [7.08, 2.647, 22.057], [1.475, 7.707, 18.486], [1.833, 3.94, 22.429], [3.58, 1.172, 20.668], [3.956, 1.346, 16.12], [10.578, 9.146, 20.471], [3.58, 2.646, 22.055], [3.671, 0.91, 18.013], [10.633, 9.089, 18.392], [9.622, 3.554, 14.068], [8.781, 6.307, 17.26], [8.83, 1.501, 22.481], [3.58, 6.423, 20.669], [7.081, 6.422, 20.669], [8.828, 9.19, 22.429], [8.83, 5.31, 20.956], [8.899, 7.968, 18.402], [10.581, 6.424, 20.665], [1.829, 1.499, 22.479], [3.347, 8.295, 18.616], [7.213, 5.015, 17.036], [7.334, 10.162, 16.559], [10.565, 3.872, 18.255], [3.58, 7.896, 22.056], [5.33, 1.5, 22.481], [5.083, 7.005, 15.125], [4.952, 2.467, 18.594], [10.579, 1.173, 20.669], [2.041, 10.242, 18.826], [5.287, 10.285, 18.809], [5.331, 6.75, 22.481], [5.507, 6.184, 17.069], [7.079, 9.145, 20.473], [10.579, 3.897, 20.475], [6.267, 0.895, 14.409], [6.98, 8.987, 18.259], [10.62, 2.186, 14.792], [7.081, 7.895, 22.056], [1.766, 4.909, 18.832], [10.45, 2.307, 16.796], [5.326, 3.941, 22.43], [8.826, 3.942, 22.431], [3.461, 6.646, 17.193], [7.08, 1.173, 20.669], [10.251, 5.05, 16.639], [8.832, 6.749, 22.481], [5.33, 0.06, 20.956], [1.466, 7.635, 15.191], [7.065, 7.498, 16.704], [3.58, 3.896, 20.471], [3.512, 3.996, 18.31], [6.743, 3.498, 18.355], [1.829, 0.06, 20.954], [5.317, 5.067, 18.875], [5.33, 5.31, 20.957], [5.329, 9.19, 22.429], [8.828, 0.061, 20.956], [7.08, 3.895, 20.473], [8.113, 9.271, 14.176], [3.324, 7.806, 15.632], [1.828, 9.19, 22.427], [1.604, 3.792, 14.969], [9.104, 5.215, 18.906], [3.58, 9.144, 20.472], [10.58, 2.646, 22.057], [10.363, 8.76, 14.752], [1.829, 5.31, 20.957], [1.829, 6.75, 22.481], [2.346, 2.434, 18.14], [4.7, 4.206, 16.556], [8.67, 2.752, 18.582], [8.718, 1.266, 17.243], [8.802, -0.062, 18.813], [10.407, 5.48, 14.398], [5.39, 7.699, 18.518], [5.249, 2.473, 15.328], [10.383, 9.744, 16.528], [3.527, 9.301, 16.868], [4.055, 3.253, 13.822], [7.195, 7.35, 14.427]]}, "run_times": ["melt and quench of 2 cells with the learned potential PET-MAD, 64 runs (155 atoms): 2,494 to 3,785 s each on 4 vCPUs (AMD EPYC, Intel Xeon).", "r²SCAN relaxation in VASP, 128 runs (155 atoms): 905 to 5,719 s each on 16 vCPUs (AMD EPYC, Intel Xeon).", "HSE06 single point in VASP, 4 runs (155 atoms): 1,157 to 1,692 s each on 16 vCPUs (AMD EPYC, Intel Xeon)."]}